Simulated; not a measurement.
{"what": "Modifying a surface, as before an etch: added S, on bare Ag(100)", "coverage": "16 S atoms in the cell, which is 12.0 per nm², or 1 for each (1×1) cell of the unreconstructed face", "series": "The coverage changes, through 1, 4, 8, 12, 16 and 24 in the cell.", "method": "Plane-wave PAW DFT in our DFT code, with a smooth cutoff centred on 570 eV, a Γ-centred 3×3 mesh, a dipole correction, and Gaussian smearing of 0.2 eV, extrapolated to zero. Slabs and gases were relaxed in r²SCAN+rVV10. RPBE and rev-vdW-DF2 are single points on the r²SCAN+rVV10 structures and lattice, and of those only rev-vdW-DF2 has dispersion. The cell keeps the untreated lattice, so a modified layer can be strained. Energies have no zero-point, thermal or spin–orbit terms, and none is a barrier. Each slab's energy had a search for lower electronic states, spin-polarised ones included. Each gas is the lowest of a few shapes, in each functional's own lowest spin, which needn't be the measured ground state.", "starting_surface": "Ag₈₀, over 132.9 Å². The slab was cut from the bulk crystal, with 5 atomic layers. The lowest 2 are held at the bulk's places.", "search": "Basin hopping with short anneals, on the learned potentials PET-MAD-XS and PET-MAD-S (1.6), which have no spin, tried 32,760 structures, with the added atoms on the surface, in its bonds and beneath it. From the lowest, 400 more were tried on another learned potential. The lowest structures on like materials, at a lower coverage (repeated at other sites) and with other added elements were also tried here, first on a learned potential. The surface's own atoms could move, but none was added or lost. A structure didn't count if a molecule had come off, if two like added atoms had bonded, if one lay among the held atoms, or if it stood over 6 Å above the starting top. DFT calculated 20 of them and relaxed 7, with PET-MAD-S choosing the optimiser's steps. DFT ranked them without spin, apart from the few that had a search for lower states. The lowest in this cell needn't be the real surface's form, nor one that it can reach.", "known_errors": "This kind's check against measurements passed for structures, and missed for energies and levels. In r²SCAN+rVV10, 25 bond lengths of adatoms on metals, Si and Ge were off by a mean 1.3% (0.03 Å), and the commonest site was right in all 30 layers, though for I on Ni(100) the lowest structure was a rebuilt one, and not the measured overlayer. It overbound H, O, Cl and I on metals by a mean 12% of the bond to the free atom (0.41 eV in 14 cases, against a mark of 8%), and by 28% in the four with a halogen. On those 14, rev-vdW-DF2 erred by 12% and RPBE by 5%. They take the lowest calculated coverage, which can be below the measured one. In r²SCAN+rVV10, eight changes of a work function, ionisation energy or electron affinity were off by a mean 38% (0.51 eV, against a mark of 25%), and 11 of 12 measured signs were right. The largest error was 87% (2.6 eV), for O on diamond, where the search found a rebuilt layer that the real surface needn't have. Against nine measured enthalpies of reactions among main-group gases, the bare electronic energies were off by a mean 2% (0.16 eV) in r²SCAN+rVV10, 8% in RPBE, 5% in rev-vdW-DF2 and 2% in HSE06. Against four of tungsten's fluorides, which also lack spin–orbit coupling, r²SCAN+rVV10 overbound by a mean 7% (0.9 eV). Removal energies haven't been checked against measurements, and aren't etch rates. They can jump by several eV between coverages, with how well the hole heals. Of about 1,600 whose remaining atoms another calculation also reached, a fifth were over 10% lower with the rest in its lowest known form. RPBE's removal energies can be far below the others'. In one test each on Si, TiN and HfO₂, relaxing the slabs in RPBE at its own volume raised them by 1, 5 and 19% (up to 0.65 eV), which closed under a fifth of that difference. A second search, twice as hard and from another seed, ended over 0.05 eV a cell above or below the first in 3 of 78 plain overlayers, and in 33 of 76 rebuilt layers. Those 33 differed by a median 3% of the mean reaction energy (0.04 eV), and four by over 10%. On the same structures and one k-point, VASP differed from our DFT code by a mean 0.7% in both 173 reaction energies (0.01 eV) and 100 removal energies (0.03 eV). Lower structures can still have been missed. A rebuilt layer's shift of levels depends on the structure that its search ended in, which all the methods share. In 76 such layers a second search moved it by a mean 22% (0.24 eV) in r²SCAN+rVV10, and by up to 2 eV, with a change of sign. It moved 78 plain overlayers' shifts by a mean 4%, and seven of those by 0.05 to 0.5 eV.", "lowest_structure_in_r²SCAN+rVV10": "Back bonds broken in the cell: 73. Added atoms that lie beneath a neighbour: 11. Atoms other than H, N, O, S and halogens that lie over 1.2 Å from the starting places that they best match: 18 Ag (up to 3.6 Å; 14 lifted by over 1.5 Å, and at most 3.5). With so many moved, another matching of the atoms could give far fewer broken and new bonds. New bonds among the surface's own atoms: 11 Ag–Ag.", "reaction_energies_eV (negative is downhill)": [{"reaction": "1/2 S₂(g) → S(surface)", "mean_from_the_starting_surface": {"r²SCAN+rVV10": -1.23, "RPBE": -0.7, "rev-vdW-DF2": -1.08}, "methods_on_its_sign": "they agree", "mean_from_12_to_16_in_the_cell": {"r²SCAN+rVV10": -1.0, "RPBE": -0.66, "rev-vdW-DF2": -0.91}}, {"reaction": "S(g) → S(surface)", "mean_from_the_starting_surface": {"r²SCAN+rVV10": -3.66, "RPBE": -3.04, "rev-vdW-DF2": -3.54}, "methods_on_its_sign": "they agree"}, {"reaction": "H₂S(g) → S(surface) + H₂(g)", "mean_from_the_starting_surface": {"r²SCAN+rVV10": -0.42, "RPBE": 0.07, "rev-vdW-DF2": -0.32}, "methods_on_its_sign": "they disagree, though the two with dispersion agree"}], "taking_off_an_atom": {"about": "The energy to take one atom of the surface into the gas, alone or with ligands from within 5 Å. PET-MAD-S ranked up to 12 unlike atoms that have enough within that reach, mostly with only their own and the nearest others, and DFT relaxed what the easiest of those left behind. That had no further search, so each value is an upper bound on its reaction's energy in this cell. A lone atom was taken from a modified site. Bonds and moves are net changes, since a like atom can drop into the hole. Only these products were tried.", "from_this_surface": [{"leaves_as": "Ag(g)", "its_unpaired_electrons_in_r²SCAN+rVV10": 1, "energy_eV": {"r²SCAN+rVV10": 3.46, "RPBE": 1.82, "rev-vdW-DF2": 3.03}, "methods_on_the_sign": "they agree", "bonds_cut": {"Ag–Ag": 7, "Ag–S": 2}, "net_bonds_gained_by_the_rest": {"Ag–Ag": -1, "Ag–S": 3}, "atoms_tried": 12, "largest_move_of_the_rest_Å": 1.21}], "from_the_starting_surface": [{"leaves_as": "Ag(g)", "its_unpaired_electrons_in_r²SCAN+rVV10": 1, "energy_eV": {"r²SCAN+rVV10": 3.69, "RPBE": 2.36, "rev-vdW-DF2": 3.23}, "methods_on_the_sign": "they agree", "bonds_cut": {"Ag–Ag": 8}, "atoms_tried": 1, "largest_move_of_the_rest_Å": 0.04}]}, "the_modified_layer": {"about": "All in r²SCAN+rVV10, as means over each group. For the surface's own atoms, two numbers are the values before and after the modification. Bonds are judged by distance. A back bond joins two of the starting surface's atoms, other than H and terminal groups, and counts as broken once it's 25% longer or another atom has gone into it. ICOHP (more negative for a stronger covalent bond, and not a bond energy) and the bond order ICOBI come from our DFT code's own, still provisional projection, and compare only between bonds of the same elements. Bader's charges are left out where their basins are in doubt. Löwdin's depend on the projection, and show only trends.", "added_atoms": [{"atoms": "5 S, bonded to 4 Ag", "height_over_those_Å": 1.0, "Bader_charge_e": -0.63, "Löwdin_charge_e": -0.71, "S–Ag": {"length_Å": 2.456, "range_Å": [2.36, 2.8], "ICOHP_eV": -1.96, "ICOBI": 0.36}}, {"atoms": "4 S, bonded to 4 Ag, with at least one of those over 0.6 Å above it", "height_over_those_Å": 0.36, "Bader_charge_e": -0.69, "Löwdin_charge_e": -0.8, "S–Ag": {"length_Å": 2.489, "range_Å": [2.37, 2.7], "ICOHP_eV": -1.71, "ICOBI": 0.29}}, {"atoms": "3 S, bonded to 6 Ag, with at least one of those over 0.6 Å above it", "height_over_those_Å": 0.3, "Bader_charge_e": -0.68, "Löwdin_charge_e": -0.8, "S–Ag": {"length_Å": 2.659, "range_Å": [2.43, 2.94], "ICOHP_eV": -1.1, "ICOBI": 0.18}}, {"atoms": "2 S, bonded to 5 Ag, with at least one of those over 0.6 Å above it", "height_over_those_Å": -0.14, "Bader_charge_e": -0.69, "Löwdin_charge_e": -0.79, "S–Ag": {"length_Å": 2.543, "range_Å": [2.42, 2.71], "ICOHP_eV": -1.42, "ICOBI": 0.23}}, {"atoms": "1 S, bonded to 8 Ag, with at least one of those over 0.6 Å above it", "height_over_those_Å": 0.44, "Bader_charge_e": -0.71, "Löwdin_charge_e": -0.84, "S–Ag": {"length_Å": 2.763, "range_Å": [2.7, 3.01], "ICOHP_eV": -0.77, "ICOBI": 0.13}}, {"atoms": "1 S, bonded to 7 Ag, with at least one of those over 0.6 Å above it", "height_over_those_Å": 0.26, "Bader_charge_e": -0.7, "Löwdin_charge_e": -0.81, "S–Ag": {"length_Å": 2.633, "range_Å": [2.46, 2.9], "ICOHP_eV": -1.09, "ICOBI": 0.18}}], "lowest_and_highest_added_atom_over_the_starting_top_Å": [-2.26, 3.8], "mean_distance_to_the_nearest_like_added_atom_Å": {"S": 3.67}, "the_surface's_atoms": [{"atoms": "14 Ag, bonded to 1 S of the added atoms", "rise_Å": 0.01, "Bader_charge_e": [0.01, 0.13], "change_of_Löwdin_charge_e": 0.12, "back_bonds_an_atom": {"before": 12.0, "kept": 10.0, "broken": 2.0}, "kept_back_bonds": {"to": "Ag", "length_Å": [2.883, 2.912], "ICOHP_eV": [-0.6, -0.57], "ICOBI": [0.085, 0.084]}}, {"atoms": "10 Ag, bonded to 2 S of the added atoms", "rise_Å": 0.32, "Bader_charge_e": [0.0, 0.26], "change_of_Löwdin_charge_e": 0.31, "back_bonds_an_atom": {"before": 10.0, "kept": 7.3, "broken": 2.7, "new": {"Ag": 0.5}}, "kept_back_bonds": {"to": "Ag", "length_Å": [2.877, 2.971], "ICOHP_eV": [-0.62, -0.48], "ICOBI": [0.092, 0.071]}}, {"atoms": "10 lifted Ag, bonded to 2 S of the added atoms", "rise_Å": 2.63, "Bader_charge_e": [-0.01, 0.33], "change_of_Löwdin_charge_e": 0.38, "back_bonds_an_atom": {"before": 9.2, "kept": 4.0, "broken": 5.2, "new": {"Ag": 1.2}}, "kept_back_bonds": {"to": "Ag", "length_Å": [2.873, 3.063], "ICOHP_eV": [-0.66, -0.38], "ICOBI": [0.104, 0.06]}}, {"atoms": "4 Ag, bonded to 3 S of the added atoms", "rise_Å": 0.45, "Bader_charge_e": [0.01, 0.31], "change_of_Löwdin_charge_e": 0.34, "back_bonds_an_atom": {"before": 11.0, "kept": 7.0, "broken": 4.0, "new": {"Ag": 0.5}}, "kept_back_bonds": {"to": "Ag", "length_Å": [2.88, 3.047], "ICOHP_eV": [-0.62, -0.39], "ICOBI": [0.089, 0.055]}}, {"atoms": "3 lifted Ag, bonded to 3 S of the added atoms", "rise_Å": 2.18, "Bader_charge_e": [-0.01, 0.38], "change_of_Löwdin_charge_e": 0.42, "back_bonds_an_atom": {"before": 9.3, "kept": 3.0, "broken": 6.3, "new": {"Ag": 1.0}}, "kept_back_bonds": {"to": "Ag", "length_Å": [2.878, 2.996], "ICOHP_eV": [-0.68, -0.42], "ICOBI": [0.106, 0.065]}}, {"atoms": "1 lifted Ag, bonded to 4 S of the added atoms", "rise_Å": 1.52, "Bader_charge_e": [-0.02, 0.41], "change_of_Löwdin_charge_e": 0.48, "back_bonds_an_atom": {"before": 8.0, "kept": 4.0, "broken": 4.0}, "kept_back_bonds": {"to": "Ag", "length_Å": [2.877, 3.235], "ICOHP_eV": [-0.71, -0.23], "ICOBI": [0.115, 0.035]}}], "broken_back_bonds_in_the_cell": 73}, "levels_eV": {"work_function_before_and_after": {"r²SCAN+rVV10": [4.28, 5.49], "RPBE": [4.05, 5.16], "rev-vdW-DF2": [4.53, 5.51]}, "its_change": {"r²SCAN+rVV10": 1.21, "RPBE": 1.11, "rev-vdW-DF2": 0.98}}, "other_structures": {"others_that_r²SCAN+rVV10_relaxed_to_within_0.01_to_0.2_eV_a_cell": 5, "some_with_other_sites_or_bonds (which needn't be the next lowest)": [{"r²SCAN+rVV10_energy_above_this_one_eV_a_cell": 0.14, "added_atoms": "5 S bonded to 5 Ag, with at least one of those over 0.6 Å above it; 3 S bonded to 4 Ag; 3 S bonded to 4 Ag, with at least one of those over 0.6 Å above it; 3 S bonded to 6 Ag, with at least one of those over 0.6 Å above it; 1 S bonded to 7 Ag, with at least one of those over 0.6 Å above it; 1 S bonded to 8 Ag, with at least one of those over 0.6 Å above it. Broken bonds of the surface's own: 81. New ones: 12."}]}, "structure": {"about": "Relaxed in r²SCAN+rVV10, in Cartesian Å, and without its 32 deepest atoms.", "cell": [[11.53, 0.0, 0.0], [0.0, 11.53, 0.0], [0.0, 0.0, 28.0]], "added": ["S 0.57 5.34 13.93", "S 7.94 2.67 13.87", "S 7.75 7.42 13.73", "S 3.31 2.58 12.88", "S 11.45 0.91 12.18", "S 3.94 9.49 12.12", "S 4.08 6.18 10.83", "S 8.37 10.59 10.64", "S 11.23 7.94 10.40", "S 7.15 2.68 10.07", "S 10.27 4.31 9.73", "S 7.26 7.28 9.55", "S 2.82 3.59 8.20", "S 2.28 0.19 8.09", "S 3.00 8.42 7.93", "S 5.78 11.47 7.87"], "others": ["Ag 9.91 6.33 13.66", "Ag 7.38 5.02 13.51", "Ag 5.66 2.64 13.16", "Ag 0.56 3.13 12.92", "Ag 2.50 5.64 12.51", "Ag 3.54 0.28 12.40", "Ag 7.91 0.90 12.18", "Ag 5.92 7.15 12.16", "Ag 9.37 3.64 12.05", "Ag 8.92 8.20 11.64", "Ag 11.47 5.58 11.47", "Ag 6.14 9.92 11.22", "Ag 2.04 8.19 11.13", "Ag 11.35 10.25 11.09", "Ag 5.91 4.57 10.86", "Ag 3.27 3.23 10.57", "Ag 5.33 0.98 10.39", "Ag 1.47 0.99 10.30", "Ag 9.99 1.47 10.21", "Ag 3.49 10.35 9.82", "Ag 2.93 6.02 8.39", "Ag 5.71 8.81 8.30", "Ag 8.50 11.52 8.23", "Ag 11.28 11.47 8.21", "Ag 8.81 8.70 8.19", "Ag 0.14 2.81 8.18", "Ag 8.71 5.72 8.17", "Ag 0.06 5.85 8.16", "Ag 5.58 2.93 8.14", "Ag 5.80 5.75 8.14", "Ag 0.09 8.67 8.08", "Ag 8.68 2.84 8.06", "Ag 4.28 1.42 6.13", "Ag 7.26 7.20 6.11", "Ag 10.06 1.43 6.11", "Ag 1.43 10.09 6.09", "Ag 10.11 7.20 6.09", "Ag 7.20 4.33 6.09", "Ag 10.07 10.09 6.09", "Ag 7.19 1.47 6.09", "Ag 10.09 4.33 6.08", "Ag 4.31 10.07 6.08", "Ag 4.33 4.34 6.08", "Ag 7.23 10.04 6.08", "Ag 1.40 4.36 6.07", "Ag 4.40 7.18 6.07", "Ag 1.45 7.18 6.07", "Ag 1.41 1.50 6.03"]}, "run_times": ["r²SCAN+rVV10 relaxation of the starting surface in our DFT code, with other functionals' single points (80 atoms): 1,541 s on 16 vCPUs (AMD EPYC).", "r²SCAN+rVV10 relaxations of a gas in our DFT code, with other functionals' single points, 5 runs (1 to 3 atoms): 29 to 671 s each on 8 vCPUs (AMD EPYC).", "relaxations with the treatment undone, on the learned potential PET-MAD-S (1.6): 25 s on 32 vCPUs (Intel Xeon 6975P-C).", "r²SCAN+rVV10 relaxations of the surfaces that products leave behind, in our DFT code, with other functionals' single points, 2 runs (79 to 95 atoms): 731 to 2,628 s each on 32 vCPUs (AMD EPYC, AMD EPYC 9755).", "basin hopping on the learned potentials PET-MAD-XS and PET-MAD-S (1.6), 2 runs (96 atoms): 1,672 to 3,832 s each on 16 vCPUs (AMD EPYC, Intel Xeon).", "random changes to structures, with no calculation, 2 runs: 6 to 7 s each on 4 vCPUs (AMD EPYC, Intel Xeon).", "relaxations with a learned potential, and not DFT, 4 runs (96 atoms): 1 to 76 s each on one shared H100.", "r²SCAN+rVV10 relaxations of a coverage's candidates in our DFT code, with other functionals' single points (96 atoms): 8,525 s on 32 vCPUs (AMD EPYC 9755)."]}